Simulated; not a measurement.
{"material": "amorphous B₄₈Si₃₃N₁₉ at 2.093 g/cm³", "family": "covalent amorphous films", "design": {"base": "B", "second": "Si", "second_percent": 33, "third": "N", "third_percent": 19, "fourth": null, "fourth_percent": 0, "packing": 80}, "nominal_atomic_percent": {"B": 48.0, "N": 19.0, "Si": 33.0}, "method": "One cell of this glass, which learned potentials quenched from the melt and DFT then relaxed. One cell's values scatter about the glass's. Springs hindered gas molecules from forming while it was hot, and where there is Si they also hinder any O from bonding to C or H. The density is an input. So fast a quench leaves far more dangling bonds than a real film has, and the composition may really crystallise or unmix. VASP then calculated the cells in r²SCAN+rVV10 at one k-point, without spin. A cell counts as relaxed if no force is over 0.15 eV/Å. A learned potential proposes how the ions follow a strain or a field, and directions in which it slides are pinned. That can leave one cell's modulus a fifth too high. The moduli are Voigt's averages, an upper bound. Neighbours are counted within 0.4 Å of the sum of their covalent radii but not across four-membered rings, and their means are over the atoms other than hydrogen. The mean bond length averages each kind of bond's median, and leaves out bonds to hydrogen. The formation energy is from the elements' crystals and molecules, whose runs had their own cutoff and k-meshes, with no correction. The electrons' responses are plain r²SCAN's. The spectrum is of independent electrons on a finer mesh, with the empty bands raised by HSE06's shift. The index is at 633 nm, from ε∞ in a finite field, with that spectrum's dispersion. A defect's absorption can pull a cell's index below √ε∞.", "check_against_measurements": {"summary": "Against measurements on deposited films, at their measured densities, this method's mean error, and its root-mean-square error in a change, were: Young's modulus 15% high and 31% (9 cases, and 4 with no value); index 31% high and 76% (10 cases, and 7 with no value); dielectric constant κ 4% low and 23% (13 cases, and 1 with no value). Over amorphous materials of all sorts, they were 1% high and 2% for 50 bond lengths, and 1% high and 13% for 53 coordination numbers. The index did no better than predicting no change. No formation energy or thermal conductivity was compared.", "properties": {"Young's modulus": {"bar": "missed, with an error in a change of 31%, against a bar of 22% and 143% for predicting no change", "least_change_taken_as_resolved": "37%"}, "dielectric constant κ": {"bar": "missed, with an error in a change of 23%, against a bar of 15% and 40% for predicting no change", "least_change_taken_as_resolved": "27%"}, "mean bond length": {"bar": "missed, with an error in a change of 2.7% among films, against a bar of 2% and 22% for predicting no change", "least_change_taken_as_resolved": "4%"}, "mean coordination number": {"bar": "missed, with an error in a change of 13% (15% among films), against a bar of 10% and 69% for predicting no change", "least_change_taken_as_resolved": "17%"}}, "failed": {"refractive index": "an error in a change of 76%, against a bar of 3.5% and 18% for predicting no change"}}, "caution": "Some of these results are doubtful; see the notes after them.", "atoms_in_the_cell": {"B": 49, "N": 19, "Si": 34}, "density_g_per_cm3": 2.093, "youngs_modulus_gpa": 128.483, "mean_coordination": 4.0, "mean_bond_length_angstrom": 1.881, "formation_energy_ev_per_atom": -0.074, "pressure_gpa": -2.291, "bulk_modulus_gpa": 82.76, "shear_modulus_gpa": 51.755, "hse06_gap_between_levels_at_gamma_ev": 0.477, "failures": ["It gave no response to a field. Its ε∞ was very uneven or far too large, as a level in the gap can make it, and is left out."], "structure_from_the_learned_potential": {"cubic_cell_side_angstrom": 11.157, "positions_angstrom": {"B": [[1.076, 6.793, 8.932], [3.635, 8.207, 2.895], [10.357, 8.22, 4.482], [8.052, 2.961, 9.468], [0.871, 10.981, 6.813], [8.083, 0.333, 1.958], [8.573, 1.482, 10.248], [6.503, 3.033, 3.649], [3.495, 6.049, 9.102], [1.122, 3.169, 10.468], [0.505, 0.756, 5.394], [8.715, 3.386, 1.358], [7.898, 2.946, 7.726], [2.23, 4.132, 2.303], [3.713, 4.524, 3.151], [4.193, 8.239, 5.387], [7.011, 5.756, 6.751], [9.023, 1.036, 5.936], [5.403, 1.56, 0.071], [0.332, 7.493, 11.134], [3.866, 3.272, 1.952], [5.515, 2.598, 4.919], [4.986, 6.857, 7.304], [0.16, 8.504, 2.308], [6.354, 4.06, 5.329], [9.343, 2.04, 4.529], [8.993, 3.194, 10.843], [5.037, 3.148, 0.659], [6.762, 3.874, 8.738], [4.7, 3.04, 3.412], [10.412, 0.23, 6.525], [10.108, 0.483, 4.626], [7.742, 1.32, 7.042], [0.193, 7.804, 6.828], [11.092, 1.882, 4.19], [8.96, 0.209, 7.527], [6.553, 8.136, 5.879], [8.945, 0.299, 0.322], [2.562, 7.16, 7.005], [4.047, 6.052, 2.549], [9.786, 1.832, 0.378], [0.36, 2.041, 0.573], [8.614, 1.585, 8.527], [8.932, 8.402, 6.42], [1.768, 6.604, 1.786], [10.404, 8.448, 9.096], [1.723, 10.691, 5.424], [10.626, 2.923, 10.482], [7.273, 4.205, 6.85]], "N": [[10.252, 8.098, 5.929], [1.62, 5.205, 1.477], [3.365, 5.443, 10.401], [10.338, 9.483, 1.894], [6.331, 6.956, 6.717], [8.084, 8.398, 0.388], [10.642, 8.512, 10.517], [1.49, 7.715, 6.246], [0.735, 7.581, 1.375], [5.46, 8.905, 5.407], [4.826, 6.246, 8.558], [3.903, 7.362, 6.517], [0.857, 6.425, 10.308], [0.409, 8.37, 3.763], [0.077, 7.609, 8.26], [3.027, 7.032, 2.29], [3.283, 8.434, 4.286], [7.883, 8.381, 5.465], [2.345, 6.494, 8.283]], "Si": [[1.723, 5.014, 10.925], [6.383, 9.21, 0.058], [6.748, 10.318, 2.907], [7.09, 5.069, 3.719], [9.197, 4.931, 2.585], [4.878, 5.047, 0.066], [10.247, 3.807, 4.719], [6.719, 3.693, 1.694], [3.984, 1.61, 7.934], [1.813, 1.074, 10.749], [8.426, 8.438, 3.799], [3.327, 0.473, 4.807], [5.959, 6.238, 2.023], [4.794, 9.472, 1.724], [9.487, 10.514, 3.039], [1.696, 8.778, 4.867], [3.878, 0.402, 0.747], [3.2, 1.445, 2.705], [3.034, 2.588, 6.065], [8.16, 2.086, 2.915], [0.434, 2.435, 8.649], [6.932, 0.341, 0.191], [7.422, 7.929, 9.692], [8.811, 9.313, 8.211], [5.522, 10.607, 4.912], [6.265, 5.712, 9.485], [1.859, 0.568, 8.441], [1.042, 2.431, 2.521], [9.576, 9.509, 0.325], [5.281, 2.696, 9.591], [0.677, 2.784, 6.204], [5.856, 1.2, 6.385], [8.082, 7.181, 1.81], [4.272, 4.275, 5.087]]}}, "structure_relaxed_by_dft": {"cubic_cell_side_angstrom": 11.157, "positions_angstrom": {"B": [[1.089, 6.789, 8.929], [3.643, 8.195, 2.9], [10.375, 8.246, 4.486], [8.19, 3.091, 9.417], [0.789, 10.902, 6.801], [8.073, 0.269, 1.922], [8.682, 1.508, 10.246], [6.497, 2.974, 3.682], [3.509, 6.082, 9.12], [1.088, 3.105, 10.462], [0.493, 0.722, 5.412], [8.722, 3.279, 1.391], [7.995, 3.03, 7.685], [2.152, 4.179, 2.401], [3.656, 4.497, 3.151], [4.221, 8.29, 5.413], [7.074, 5.817, 6.819], [9.034, 1.031, 5.912], [5.409, 1.527, 0.024], [0.318, 7.463, 11.115], [4.068, 3.29, 1.99], [5.539, 2.604, 5.003], [4.987, 6.892, 7.316], [0.155, 8.49, 2.296], [6.382, 4.066, 5.329], [9.337, 1.986, 4.481], [8.956, 3.186, 10.88], [5.076, 3.174, 0.586], [6.837, 3.915, 8.705], [4.689, 2.991, 3.498], [10.376, 0.097, 6.411], [10.079, 0.429, 4.617], [7.86, 1.387, 7.096], [0.21, 7.785, 6.815], [11.128, 1.803, 4.169], [8.976, 0.189, 7.492], [6.566, 8.125, 5.862], [8.953, 0.263, 0.279], [2.58, 7.17, 7.011], [3.957, 6.089, 2.678], [9.748, 1.865, 0.467], [0.335, 1.99, 0.653], [8.948, 1.729, 8.516], [8.943, 8.387, 6.399], [1.721, 6.592, 1.787], [10.418, 8.449, 9.066], [1.774, 10.693, 5.453], [10.631, 3.007, 10.663], [7.355, 4.272, 6.802]], "N": [[10.273, 8.121, 5.921], [1.586, 5.172, 1.47], [3.373, 5.48, 10.431], [10.308, 9.448, 1.888], [6.329, 6.977, 6.726], [8.072, 8.377, 0.353], [10.649, 8.5, 10.492], [1.495, 7.653, 6.214], [0.702, 7.554, 1.362], [5.494, 8.95, 5.432], [4.837, 6.272, 8.571], [3.914, 7.443, 6.553], [0.847, 6.393, 10.295], [0.428, 8.403, 3.753], [0.089, 7.602, 8.248], [2.938, 7.034, 2.367], [3.323, 8.475, 4.297], [7.904, 8.3, 5.43], [2.366, 6.516, 8.298]], "Si": [[1.736, 5.0, 10.909], [6.383, 9.231, 0.007], [6.731, 10.327, 2.923], [7.06, 5.049, 3.656], [9.118, 4.94, 2.495], [4.907, 5.104, 0.079], [10.266, 3.773, 4.555], [6.716, 3.599, 1.688], [3.876, 1.707, 7.979], [1.751, 0.984, 10.795], [8.447, 8.403, 3.774], [3.357, 0.547, 4.847], [5.844, 6.28, 2.086], [4.802, 9.438, 1.699], [9.445, 10.47, 3.027], [1.723, 8.75, 4.877], [3.879, 0.395, 0.734], [3.26, 1.452, 2.708], [2.96, 2.672, 6.105], [8.131, 2.003, 2.862], [11.066, 2.301, 8.422], [6.953, 0.37, 0.161], [7.434, 7.932, 9.661], [8.827, 9.319, 8.181], [5.569, 10.666, 4.996], [6.287, 5.719, 9.47], [1.693, 0.644, 8.464], [1.074, 2.413, 2.53], [9.577, 9.476, 0.302], [5.31, 2.713, 9.586], [0.608, 2.829, 6.121], [5.881, 1.221, 6.534], [8.008, 7.155, 1.776], [4.27, 4.292, 5.126]]}}, "notes_on_the_results": {"known_limit": "A later test found that the cells of amorphous B₄₈Si₃₃N₁₉ at 2.093 g/cm³ (a packing of 80) have partly unmixed. On average, N is 37% of the atoms in a cell's richer half and 1% in the other, where a random mix would give about 25% and 12%. The means over the cells may therefore depend on their size, and needn't be a uniform film's. "}, "run_times": ["melt and quenches on learned NEPs in LAMMPS, and an anneal on PET-MAD-S 1.6, 6 runs (98 to 102 atoms): 4,216 to 4,608 s each on 4 vCPUs (AMD EPYC).", "r²SCAN+rVV10 relaxation in VASP, 5 runs (98 to 102 atoms): 509 to 780 s each on 16 vCPUs (AMD EPYC).", "r²SCAN response to a field in VASP, 3 runs (98 to 102 atoms): 1,929 to 2,361 s each on 16 vCPUs (AMD EPYC).", "r²SCAN+rVV10 force constants in VASP, 3 runs (98 to 102 atoms): 401 to 618 s each on 16 vCPUs (AMD EPYC, Intel Xeon).", "r²SCAN+rVV10 elastic constants in VASP, 5 runs (98 to 102 atoms): 757 to 1,281 s each on 16 vCPUs (AMD EPYC, Intel Xeon).", "HSE06 levels in VASP, 3 runs (98 to 102 atoms): 76 to 135 s each on 16 vCPUs (AMD EPYC, Intel Xeon).", "r²SCAN optical spectrum in VASP, 3 runs (98 to 102 atoms): 235 to 591 s each on 16 vCPUs (AMD EPYC, Intel Xeon).", "r²SCAN response to a field in VASP (again, by damped steps, as the Born charges had missed their sum rule) (102 atoms): 4,652 s on 16 vCPUs (Intel Xeon).", "r²SCAN response to a field in VASP (again, by damped steps, as the Born charges had missed their sum rule), with no result: 12,894 s on 16 vCPUs (AMD EPYC)."]}